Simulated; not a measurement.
{"formula": "WMo2Se2S4", "space_group": "P3m1", "property": "lattice thermal conductivity", "of": {"temperature_K": 300}, "method": {"name": "harmonic phonons by finite displacements in r²SCAN+rVV10", "program": "Our DFT code for the forces and phonopy 4.13 for the interpolation, with our own scripts for the force constants and sums", "known_error": "In our tests of r²SCAN, 11 of 136 crystals with a measured structure had an imaginary mode, and in 7 crystals whose lowest mode was at 20i to 73i cm⁻¹, VASP's lay within 9 cm⁻¹ of it."}, "notes": ["The values leave out spin–orbit coupling.", "The remaining notes are on the crystal's structure and ground state.", "With spin–orbit coupling a gap in r²SCAN+rVV10 is usually too narrow, so it needn't be nearer the real one than the gap without."], "caution": "Some of these results are doubtful; see the notes after them.", "values": {"conductivity_W_per_m_K": null}, "structure": {"cell": {"a": 3.214, "c": 19.592}, "sites": [["W", "1a", 0, 0, 0], ["Mo", "1a", 0, 0, 0.3573], ["Mo", "1b", "1/3", "2/3", 0.6729], ["Se", "1b", "1/3", "2/3", 0.0866], ["Se", "1b", "1/3", "2/3", 0.9134], ["S", "1a", 0, 0, 0.5942], ["S", "1a", 0, 0, 0.7517], ["S", "1b", "1/3", "2/3", 0.2786], ["S", "1b", "1/3", "2/3", 0.436]], "relaxed_in": "r²SCAN+rVV10", "starting_structure": "a calculated one from the Alexandria database"}, "ground_state": {"method": "r²SCAN+rVV10", "program": "our DFT code", "energy_above_hull_meV_per_atom": 41, "magnetic_order": "none"}, "notes_on_the_results": {"notes": ["No conductivity was calculated, since the Boltzmann equation needs every phonon to be real.", "There are imaginary modes at 1 of the 8 wavevectors that were calculated. The lowest calculated mode is 11i cm⁻¹ at A. It has 34% of its kinetic energy on Mo, 23% on W, 23% on S and 20% on Se, and moves the atoms mostly perpendicular to c. So the crystal would probably distort at 0 K, unless zero-point motion prevents it. Heat can make such a structure stable, which harmonic phonons can't show.", "The remaining notes are on the crystal's structure and ground state.", "Another structure of this formula, one from the Materials Project in space group P3m1 too but with its atoms arranged differently, lies 6 meV per atom below the crystal.", "At its size, the gap in r²SCAN+rVV10 is typically 20 to 40% too narrow, by our tests, and can be under half the real one."]}, "run_times": {"this_property": ["Our DFT code, r²SCAN+rVV10 single point, 107 runs: from 22 s (9 atoms, 648 k-points) to 7.8 min (54 atoms, 108 k-points) on 16 vCPUs, summing to 3.1 h.", "Our DFT code, r²SCAN DFPT permittivity and Born charges with their ground state (9 atoms, 288 k-points, further k-points of its own for the field's response): 92 s on 16 vCPUs (Intel Xeon).", "phonopy, phonon spectrum and thermal properties from given force constants (9 atoms): 3 s on 4 vCPUs (Intel Xeon).", "phonopy, phonon density of states from given force constants (9 atoms): 2 s on 4 vCPUs (Intel Xeon).", "Together these used 51 vCPU-hours."]}}